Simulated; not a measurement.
{"formula": "CaAgAsO4", "space_group": "I-4", "property": "relaxed structure and formation energy", "method": {"name": "r²SCAN", "program": "dft", "known_error": "On oxides and halides in our tests, it missed measured formation enthalpies by 0.07 eV per atom and volumes by 1% on average. Its competing phases and elements may have used any of our builds. Put on one zero, their energies agreed within 0.13 meV per atom in nine of ten, but about one magnetic run in fifty ended in another state."}, "notes": ["A learned potential took the relaxation's first steps, and DFT finished it. No distortion of lower symmetry was looked for, except any that an order of spins or orbitals brings, so the crystal may be unstable against one.", "The hull is built from a list of measured and predicted phases of these elements, in the same method. Most of those were relaxed by a learned potential and then loosely by DFT, which in a few left the potential's cell as it was.", "In our tests the cohesive energies of 22 transition metals missed by 0.4 eV per atom on average, and a compound carries its elements' errors in proportion.", "The formation energy is relative to fcc Ag, fcc Ca, black As (not its usual form) and O₂ molecules.", "r²SCAN puts Cu's and Ag's filled d levels too high, so such a compound's gap is typically 0.8 to 1.5 eV too narrow, and can close."], "values": {"formation_energy_eV_per_atom": -1.728, "energy_above_hull_meV_per_atom": 110, "cohesive_energy_eV_per_atom": 4.47, "band_gap_eV": 2.21, "gap_is_direct": false, "least_direct_gap_eV": 2.5, "density_g_per_cm3": 3.84, "volume_Å3_per_atom": 17.74, "magnetic_order": "none", "dimensions_of_bonding": 3, "is_polar": false, "nearest_neighbours_Å": {"As–O": 1.69, "Ca–O": 2.25, "Ag–O": 2.38}, "neighbours": {"Ag": "4 O at 2.38 Å [AgO₄, with angles of 101 and 129°]", "Ca": "4 O at 2.25 Å [CaO₄ tetrahedron, angles 102 to 126°]", "As": "4 O at 1.69 Å [AsO₄ tetrahedron]", "O": "1 As at 1.69 Å, 1 Ca at 2.25 Å and 1 Ag at 2.38 Å"}, "shortest_distances_of_other_pairs_Å": {"Ag–Ca": 3.93}, "lowest_mixture_of_other_formulas": [{"formula": "Ca3(AsO4)2", "space_group": "R3", "share_of_atoms": 0.619, "formation_energy_eV_per_atom": -2.496, "structure_is_from": "the Materials Project"}, {"formula": "Ag3AsO4", "space_group": "C2/c", "share_of_atoms": 0.381, "formation_energy_eV_per_atom": -0.757, "structure_is_by_analogy": true}], "energy_above_that_mixture_meV_per_atom": 105}, "structure": {"cell": {"a": 5.619, "c": 7.868}, "sites": [["Ag", "2a", 0, 0, 0], ["Ca", "2b", 0, 0, 0.5], ["As", "2c", 0, 0.5, 0.25], ["O", "8g", 0.1671, 0.3138, 0.3696]], "relaxed_in": "r²SCAN", "before_relaxation": {"source": "a calculated one from the Alexandria database", "space_group": "I-4", "cell": {"a": 5.64, "c": 8.191}, "sites": [["Ag", "2a", 0, 0, 0], ["Ca", "2b", 0, 0, 0.5], ["As", "2c", 0, 0.5, 0.25], ["O", "8g", 0.1675, 0.3101, 0.3681]]}}, "notes_on_the_results": {"notes": ["Through its 4 O, Ag shares corners with 4 Ca and 4 As. Through its 4 O, Ca shares corners with 4 Ag and 4 As. Through its 4 O, As shares corners with 4 Ag and 4 Ca.", "The crystal lies 110 meV per atom above another structure of this formula, one from the Materials Project in space group Cmcm. That structure has a formation energy of −1.838 eV per atom and 13.9 Å³ per atom, and is listed with 14 atoms in its primitive cell. On its own mesh of k-points, that structure's gap is 1.9 eV in r²SCAN.", "No moments survive from a start with parallel spins.", "The band gap is indirect, from the zone-boundary point k = (0, 0, 1) to Γ. The least direct gap lies at Γ. Here k is in the reciprocal axes of the conventional cell."]}, "run_times": {"relaxation_and_ground_state": ["The learned potential PET-MAD, first guess at the structure, which DFT may not use (7 atoms): 14 s on 4 vCPUs (AMD EPYC).", "r²SCAN single point, 2 runs (7 atoms): 8 s (4×4×4 k-mesh, spin-polarised) and 12 s (7×7×7 k-mesh) on 4 vCPUs (AMD EPYC).", "r²SCAN relaxation (7 atoms, 4×4×4 k-mesh, 6 steps): 10 s on 4 vCPUs (AMD EPYC).", "r²SCAN single point with band energies, 2 runs (7 atoms, 4×4×4 k-mesh): 6 s (bands at 6 k-points) and 12 s (bands at 82 k-points) on 4 vCPUs (AMD EPYC).", "Together these used 4.1 vCPU-minutes."]}}